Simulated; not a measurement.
{"formula": "TiOCl", "space_group": "Pmmn", "property": "the elastic constants, and the bulk, shear and Young's moduli", "method": {"name": "small strains, starting from the crystal as relaxed in LAK", "program": "VASP 6.6.1", "run_in": "LAK", "as_run": ["VASP strained the relaxed crystal, in LAK."], "in_general": "The cell is strained slightly along each independent direction, its atoms are relaxed, and the elastic constants are read from the stresses, in the ground state's own method and magnetic order. The moduli are Hill's means for a dense polycrystal at 0 K. They say how a perfect crystal gives at first, and nothing of when it yields or breaks. Our DFT code, VASP or ABINIT gives the forces and stresses, and our own scripts fit the constants to them. Outside our DFT code they also relax the atoms, and they correct VASP's stress for its cutoff."}, "notes": ["VASP strained the relaxed crystal, in LAK."], "caution": "Some of these results are doubtful; see the notes after them.", "structure": {"origin_choice": 2, "cell": {"a": 3.455, "b": 3.776, "c": 8.018}, "sites": [["Ti", "2a", 0.25, 0.25, 0.1216], ["O", "2b", 0.25, 0.75, 0.0556], ["Cl", "2b", 0.25, 0.75, 0.6663]], "relaxed_in": "LAK", "starting_structure": "a measured one from the Crystallography Open Database"}, "values": {"bulk_modulus_in_GPa": null, "shear_modulus_in_GPa": null, "Young's_modulus_in_GPa": null}, "notes_on_the_results": {"notes": ["Stiffness: no reliable result. A strained cell lies 0.1 meV per atom lower than it would if its stress were linear in the strain, so the stresses give no reliable elastic constants. That can happen where a strain lets an open shell's orbitals or spins settle into another state, or where the crystal is near an instability.", "A linear fit to the stresses all the same gives, in GPa, C₁₁ = 99.2, C₁₂ = 36.2, C₁₃ = 19.0, C₂₂ = 219, C₂₃ = 16.7, C₃₃ = 32.0, C₄₄ = 10.5, C₅₅ = 14.0, C₆₆ = 52.6 (atoms relaxed under strains of about 1%, x along a and y in the plane of a and b, averaged over magnetic domains). Hill's mean of those gives a bulk modulus of 42.3 GPa and a shear modulus of 26.3 GPa. These numbers may be far off, and don't count as results."]}, "run_times": {"this_calculation": ["The learned potential PET-OMat, finite-difference Hessian to precondition DFT's relaxation, 9 runs (12 atoms): 8 to 12 s each on 4 vCPUs (AMD EPYC), summing to 94 s.", "VASP, LAK relaxation in a fixed cell for the elastic constants, 9 runs (12 atoms, 256 k-points, spin-polarised): from 14 min (2 steps) to 37 min (6 steps) on 32 vCPUs, summing to 3.6 h.", "VASP, LAK single point for the elastic constants (12 atoms, 256 k-points, spin-polarised): 10 min on 16 vCPUs (Intel Xeon).", "Together these used 118 vCPU-hours."]}}